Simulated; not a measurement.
{"formula": "LaScO3", "space_group": "Pnma", "property": "relaxed structure and ground state", "method": {"name": "B3LYP", "program": "dft", "in_general": "The crystal is relaxed with density functional theory in a plane-wave PAW code, using B3LYP, a hybrid functional that was fitted to molecules, with a fifth of exact exchange, with spin. DFT starts from a learned potential's guess (PET-MAD or PET-OMat) where that lies near the starting structure, and from the starting structure too where the guess goes far. A few collinear magnetic orders are tried wherever a moment survives, and the relaxation keeps the starting symmetry unless such an order lowers it. All this is at 0 K, for perfectly ordered crystals, without zero-point energy, spin–orbit coupling, a Hubbard U or long-range dispersion forces. Here r²SCAN relaxes each crystal first and searches its magnetic orders. B3LYP then relaxes it again on a coarser k-mesh, and its energy is corrected to the usual mesh by the change that r²SCAN shows between the two. In HSE06, where we tested it, that leaves an error of about 2 meV per atom in an insulator, and up to 20 in a metal. Where both functionals give a crystal no moments and a gap of over 0.15 eV, and r²SCAN shows that the coarser mesh displaces its structure, that is corrected in the same way."}, "values": {"volume_Å3_per_atom": 13.63, "density_g_per_cm3": 5.65, "formation_energy_eV_per_atom": -3.861, "band_gap_eV": 6.06, "least_direct_gap_eV": 6.06, "magnetic_order": "none"}, "structure": {"cell": {"a": 5.851, "b": 8.161, "c": 5.708}, "sites": [["La", "4c", 0.0458, 0.25, 0.4888], ["Sc", "4a", 0, 0, 0], ["O", "4c", 0.4653, 0.25, 0.5995], ["O", "8d", 0.2034, 0.5529, 0.7034]], "relaxed_in": "B3LYP", "starting_structure": "a measured one from the Crystallography Open Database", "before_relaxation": {"space_group": "Pnma", "cell": {"a": 5.791, "b": 8.095, "c": 5.68}, "sites": [["La", "4c", 0.0428, 0.25, 0.49], ["Sc", "4a", 0, 0, 0], ["O", "4c", 0.4723, 0.25, 0.5968], ["O", "8d", 0.2042, 0.5521, 0.7073]]}}, "measured": ["Measured at an unlisted temperature: a = 5.791 Å, b = 8.095 Å and c = 5.680 Å (Liferovich and Mitchell, Journal of Solid State Chemistry 177, 2188, 2004; COD 1532823). The relaxed volume is 2.4% larger. In the measured cell, the relaxed fractional coordinates put every atom within 0.05 Å of its measured place."], "notes_on_the_results": {"notes": ["Relaxed LaScO₃: space group Pnma, 20 atoms in the primitive cell, 13.63 Å³ per atom, 5.65 g/cm³", "Neighbours: La has 8 O at 2.40 to 2.91 Å [2 more O at 3.39 to 3.45 Å]. Sc has 6 O (2 at 2.11 and 4 at 2.13 Å) [ScO₆ octahedron]. O1 has 2 Sc at 2.13 Å (147° apart) and 2 La at 2.40 and 2.53 Å. O2 has 2 Sc at 2.11 and 2.13 Å (149° apart) and 3 La (1 at 2.43, 1 at 2.72 and 1 at 2.91 Å). The shortest La–Sc distance is 3.35 Å and La–La 4.00 Å.", "Formation energy: −3.861 eV per atom, from double hcp La (space group P6_3/mmc), hcp Sc (space group P6_3/mmc, ferromagnetic in the lowest state that our search found in B3LYP, unlike the real metal) and O₂ molecules.", "Magnetism: no moments.", "r²SCAN had relaxed the crystal to 13.32 Å³ per atom.", "Band gap (B3LYP): 6.06 eV, direct, at Γ. On this structure r²SCAN's gap is 4.45 eV, and direct."]}, "run_times": {"this_calculation": ["r²SCAN single point, 4 runs (20 atoms): from 5 s (18 k-points) to 15 s (150 k-points) on 4 vCPUs (AMD EPYC), summing to 46 s.", "r²SCAN relaxation (20 atoms, 36 k-points, 5 steps): 15 s on 4 vCPUs (AMD EPYC).", "B3LYP relaxation (20 atoms, 18 k-points, 5 steps): 31 s on 16 vCPUs (AMD EPYC).", "r²SCAN single point with band energies (20 atoms, 36 k-points, bands at 72 k-points): 9 s on 16 vCPUs (AMD EPYC).", "r²SCAN single point with band energies, 2 runs (20 atoms, 36 k-points): 12 s (bands at 19 k-points) and 12 s (bands at 15 k-points) on 4 vCPUs (AMD EPYC).", "B3LYP single point with band energies (20 atoms, 24 k-points, bands at 4 k-points): 25 s on 16 vCPUs (AMD EPYC).", "Together these used 23 vCPU-minutes."]}}